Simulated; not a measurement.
{"formula": "Tm", "space_group": "P6_3/mmc", "property": "the elastic constants, and the bulk, shear and Young's moduli", "method": {"name": "small strains, starting from the crystal as relaxed in PBEsol", "program": "our DFT code", "run_in": "PBEsol", "as_run": ["Our DFT code strained the relaxed crystal, in PBEsol."], "in_general": "The cell is strained slightly along each independent direction, its atoms are relaxed, and the elastic constants are read from the stresses, in the ground state's own method and magnetic order. The moduli are Hill's means for a dense polycrystal at 0 K. They say how a perfect crystal gives at first, and nothing of when it yields or breaks. Our DFT code, VASP or ABINIT gives the forces and stresses, and our own scripts fit the constants to them. Outside our DFT code they also relax the atoms, and they correct VASP's stress for its cutoff.", "caveats": ["Our PAW files hold the 4f electrons of Tm in the core, as those of a trivalent ion, so its 4f moments and levels are left out unless a method treats that shell by name."]}, "notes": ["Our DFT code strained the relaxed crystal, in PBEsol."], "values": {"bulk_modulus_in_GPa": 48, "shear_modulus_in_GPa": 33, "Young's_modulus_in_GPa": 80}, "structure": {"cell": {"a": 3.499, "c": 5.421}, "sites": [["Tm", "2c", "1/3", "2/3", 0.25]], "relaxed_in": "PBEsol", "starting_structure": "a measured one from the Crystallography Open Database"}, "notes_on_the_results": {"notes": ["Elastic constants in GPa (atoms relaxed under strains of about 2%, x along a and y in the plane of a and b): C₁₁ = 92.5, C₁₂ = 27.5, C₁₃ = 24.6, C₃₃ = 97.3, C₄₄ = 31.8.", "A polycrystal, by Hill's mean: bulk modulus 48.4 GPa, shear modulus 32.9 GPa, Young's modulus 80.5 GPa, Poisson's ratio 0.22."]}, "run_times": {"this_calculation": ["Our DFT code, PBEsol relaxation in a fixed cell for the elastic constants, 2 runs (2 atoms, 7,935 k-points, 1 step): 4 s each on 4 vCPUs (AMD EPYC).", "Our DFT code, PBEsol relaxation in a fixed cell for the elastic constants, 2 runs (2 atoms, 7,935 k-points, 3 steps): 18 to 35 s each on 16 vCPUs.", "Together these used 15 vCPU-minutes."]}}